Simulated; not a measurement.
{"formula": "TlNbOBr4", "space_group": "C2", "property": "band gap under pressure", "method": {"name": "r²SCAN+rVV10, from cells of slightly less and more volume with the shape and atoms relaxed, at 0 K", "program": "dft", "known_error": "In our tests of r²SCAN on nine mostly stiff crystals without moments, the gap's dE/d ln V was on average 1.0 eV from the measured one and its dE/dP 7 meV per GPa, though a soft crystal's error per GPa can be many times that."}, "notes": ["Its molecules, chains or layers are only weakly bound to one another, so the modulus, and any slope per GPa, is rough.", "The slopes leave out spin–orbit coupling, which can change them.", "The remaining notes are on the crystal's structure and ground state.", "The gap of a halide in r²SCAN+rVV10 is typically 25 to 35% too narrow, by our tests."], "values": {"gap_slope_with_pressure_meV_per_GPa": -123, "gap_slope_with_log_volume_eV": 2.37, "least_direct_gap_slope_with_log_volume_eV": 1.98, "hydrostatic_bulk_modulus_GPa": 19.3}, "structure": {"cell": {"a": 13.062, "b": 3.97, "c": 7.656, "beta": 107.62}, "sites": [["Tl", "2a", 0, 0, 0], ["Nb", "2b", 0, 0.5547, 0.5], ["O", "2b", 0, 0.9997, 0.5], ["Br", "4c", 0.1421, 0.4896, 0.3358], ["Br", "4c", 0.1467, 0.4902, 0.8084]], "relaxed_in": "r²SCAN+rVV10", "starting_structure": "a calculated one from the Materials Project"}, "ground_state": {"method": "r²SCAN+rVV10", "program": "dft", "energy_above_hull_meV_per_atom": 0, "band_gap_eV": 1.3, "band_gap_with_spin_orbit_eV": 1.23, "magnetic_order": "none"}, "notes_on_the_results": {"notes": ["With 2% less and more volume (steps of 0.02 in ln V), and the shape and atoms relaxed, the pressure changes by +0.42 and −0.35 GPa, which is a bulk modulus of 19.3 GPa. Each 1% of volume changes a by 0.59%, b by 0.14% and c by 0.23%, and the angles too.", "The r²SCAN+rVV10 gap changes by −48 meV when squeezed and by +47 meV when stretched, so dE/d ln V is 2.37 eV and dE/dP is −122.6 meV per GPa.", "The least direct gap changes by −39 meV when squeezed and by +40 meV when stretched, so its dE/d ln V is 1.98 eV and its dE/dP is −102.6 meV per GPa."]}, "run_times": {"this_property": ["r²SCAN+rVV10 relaxation in a fixed cell, 9 runs (7 atoms, 225 k-points): from 10 s (1 step) to 27 s (5 steps) on 16 vCPUs (AMD EPYC), summing to 2.7 min.", "r²SCAN+rVV10 single point with band energies, 3 runs (7 atoms, 60 k-points, bands at 63 k-points): 18 to 19 s each on 4 vCPUs (AMD EPYC), summing to 56 s.", "Together these used 47 vCPU-minutes."]}}